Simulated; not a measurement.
{"reaction": "Cr(acac)3 + NH3 → Cr(NH2)(acac)2 + Hacac", "what": "Exchange of acac in tris(acetylacetonato)chromium with NH3, in the gas", "ligands": {"acac": "acetylacetonato", "NH2": "amido"}, "about": "Each species is calculated as one uncharged molecule in vacuum, in its lowest form found, whatever its form in a real solid, liquid or vapour. Molecules are chosen to fill series, and some have never been made.", "series": ["Exchange of acac in M(acac)3 with NH3, in the gas", "Exchange of acac in Cr(acac)3 with a co-reactant, in the gas"], "method": {"program": "The DFT code, in Gaussian basis sets, with all electrons and scalar relativity (X2C).", "structures": "Shapes, conformers and spins were searched with the learned potential OrbMol-v2. The lowest few of each spin were then relaxed in PBE0-D3(BJ), which also gave the harmonic vibrations. That used x2c-TZVPPall on C and H, and the energies' basis on other atoms.", "energies": "Single points on those structures, each with a search for lower electronic states, in x2c-TZVPPall (quadruple zeta from K on) with added diffuse functions, and with no counterpoise correction. Open shells are unrestricted, and so is a singlet where that lowers it. Each species has the spin that is lowest in ωB97M-V, which is the main method. ωB97M(2) is a double hybrid. Its second-order term can fail badly for a partly filled d shell, above all in the first row.", "thermal_terms": "An ideal gas at 1 bar, of rigid rotors with PBE0-D3(BJ)'s unscaled harmonic vibrations. The entropy of modes under about 100 cm⁻¹ is damped by Grimme's formula. Only one conformer counts, so entropies and free energies of floppy molecules are rough. All the methods share these terms, and the spin–orbit shift.", "charges_and_bond_orders": "Intrinsic charges and spin populations come from the DFT code's own form of intrinsic atomic orbitals, and bond orders are Wiberg–Mayer indices in similar orbitals.", "spin_orbit_coupling": "Only degenerate radicals' first-order lowering is counted, from their PBE0 orbitals, or for a free atom from the DFT code's built-in PBE atom."}, "check_against_measurements": "This reaction counts as unchecked, as the check had too few cases like it. On 30 measured exchange enthalpies (nearly all the mean, per ligand, of replacing all of a centre's halides, methyls or hydrides with HF or water), ωB97M-V is off by a mean of 5 kJ/mol (11%), and passes the marks that were set beforehand.", "check_of_the_search": "Of 139 random reactions that were searched again, with 2.5 times the effort and other random starts, 0 of 263 species and 2 of 32 saddles came out over 4 kJ/mol lower. The largest fall in a barrier was 41 kJ/mol (13%). The reaction enthalpies moved by a mean of 0.1 kJ/mol (0.04%). That leaves out 1 whose repeat hadn't ended.", "products_less_reactants": {"enthalpy_at_298_K_kJ_per_mol": {"ωB97M-V": 160.1, "PBE0-D3(BJ)": 150.2, "r²SCAN-D4": 158.8, "ωB97M(2)": 160.0}, "agreement": "The 4 values agree on its sign. They span 10 kJ/mol, or 6% of ωB97M-V's.", "its_parts_kJ_per_mol": {"ωB97M-V electronic energy": 163.7, "spin–orbit shift": 0.0, "PBE0-D3(BJ) zero-point energy": 0.1, "heating to 298 K": -3.6}, "PBE0-D3(BJ)_entropy_at_298_K_J_per_mol_K": 66, "ωB97M-V_Gibbs_energy_at_1_bar_kJ_per_mol": {"298 K": 141, "500 K": 126, "700 K": 110}, "D3(BJ)_dispersion's_part_of_PBE0's_value_kJ_per_mol": 11.9}, "barrier": {"path": "One step, in the reactant's spin, in which one molecule of the co-reactant binds to the centre, and passes a hydrogen to the leaving ligand's donor atom. No other mechanism was searched, and one may be faster. Any complex of the two reactants isn't calculated here. Where a Lewis acid meets a base such as NH3 or H2O, the barrier from their complex can be higher by 100 kJ/mol or more.", "search": "It's the lowest found in 32 tries with the learned potential OrbMol-v2, refined in PBE0-D3(BJ). It was followed downhill to both sides in PBE0-D3(BJ) too.", "check_against_measurements": "This kind of step is unchecked, as the check had no such case. A check on 9 measured activation energies (of β-hydride elimination from alkyls of B, Al and Ga, and of the decay of SiH4, Si2H6 and GeH4) missed its marks, as only 5 gave a saddle in PBE0. With ωB97M-V added for such saddles, 9 of the same cases give one, and ωB97M-V is off by a mean of 10 kJ/mol (6.3%), and most on Si2H6, whose saddle lies under its products. Its changes between like molecules are 83% off, and too few are clear for a verdict.", "notes": ["In enthalpy the saddle lies below the separate products, so parting those takes more than this barrier."], "from_the_separate_reactants_to_the_saddle_without_tunnelling": {"enthalpy_at_298_K_kJ_per_mol": {"ωB97M-V": 130.3, "PBE0-D3(BJ)": 127.2, "r²SCAN-D4": 134.5, "ωB97M(2)": 133.4}, "agreement": "The 4 values agree on its sign. They span 7 kJ/mol, or 6% of ωB97M-V's.", "its_parts_kJ_per_mol": {"ωB97M-V electronic energy": 136.5, "spin–orbit shift": 0.0, "PBE0-D3(BJ) zero-point energy": -2.6, "heating to 298 K": -3.5}, "PBE0-D3(BJ)_entropy_at_298_K_J_per_mol_K": -133, "ωB97M-V_Gibbs_energy_at_1_bar_kJ_per_mol": {"298 K": 170, "500 K": 198, "700 K": 225}, "D3(BJ)_dispersion's_part_of_PBE0's_value_kJ_per_mol": -13.9}, "saddle_in_PBE0-D3(BJ)": {"imaginary_wavenumber_cm⁻¹": 320, "breaking": [{"bond": "N–H", "length_Å": 1.686, "order": 0.2}, {"bond": "Cr–O", "length_Å": 2.131, "order": 0.23}], "forming": [{"bond": "O–H", "length_Å": 1.045, "order": 0.57}, {"bond": "Cr–N", "length_Å": 1.948, "order": 0.66}], "moving_hydrogen's_intrinsic_charge_e": 0.39, "centre's_intrinsic_charge_e": 1.47, "atoms_Å": "Cr 0.000 0.000 0.000; C -2.424 -1.366 3.164; C -1.654 -0.401 2.317; O -1.051 -0.920 1.331; C -1.644 0.954 2.648; C -0.941 1.929 1.934; C -0.971 3.352 2.400; O -0.255 1.714 0.896; H -1.748 -2.145 3.522; H -3.180 -1.856 2.547; H -2.905 -0.883 4.011; H -2.200 1.265 3.519; H 0.049 3.674 2.617; H -1.341 3.984 1.591; H -1.591 3.488 3.283; C 1.079 -3.863 -1.402; C 1.160 -2.608 -0.588; O 0.354 -1.694 -0.928; C 2.095 -2.518 0.446; C 2.301 -1.370 1.220; C 3.386 -1.367 2.255; O 1.651 -0.295 1.105; H 0.076 -4.283 -1.303; H 1.815 -4.605 -1.100; H 1.219 -3.614 -2.455; H 2.722 -3.377 0.636; H 3.904 -2.321 2.321; H 4.103 -0.580 2.015; H 2.951 -1.118 3.225; C 3.247 0.530 -1.633; C 2.022 0.916 -2.381; O 0.948 1.032 -1.606; C 2.018 1.144 -3.712; C 0.850 1.542 -4.481; C 1.078 1.791 -5.951; O -0.258 1.677 -3.988; H 3.371 1.176 -0.763; H 3.147 -0.493 -1.262; H 4.128 0.592 -2.268; H 2.961 1.041 -4.231; H 1.820 2.581 -6.089; H 0.143 2.077 -6.426; H 1.475 0.891 -6.428; N -1.395 0.434 -1.288; H -0.010 1.050 -2.025; H -1.825 -0.351 -1.760; H -2.129 1.071 -1.007"}}, "repeat_with_ωB97M-V's_structures": {"reaction": {"enthalpy_at_298_K_kJ_per_mol": {"ωB97M-V": 161.6, "PBE0-D3(BJ)": 152.2, "r²SCAN-D4": 162.9, "ωB97M(2)": 162.7}, "change_from_the_first_kJ_per_mol": {"ωB97M-V electronic energy": -0.8, "zero-point energy": 2.9}}, "barrier": {"enthalpy_at_298_K_kJ_per_mol": {"ωB97M-V": 130.0, "PBE0-D3(BJ)": 125.6, "r²SCAN-D4": 133.5, "ωB97M(2)": 134.5}, "change_from_the_first_kJ_per_mol": {"ωB97M-V electronic energy": 0.4, "zero-point energy": -0.1}}}, "rates": {"method": "Transition-state theory for this one path, with no tunnelling or recrossing, for a free precursor molecule in 100 Pa of the co-reactant. It's capped where the step or its reverse would outrun the collisions of hard spheres 5 Å across. Where the two bind by over about 90 kJ/mol, most of the precursor can be held as their complex, and reacts more slowly than this. It's the forward rate alone, in the high-pressure limit, so a small molecule at a reactor's pressure can be far slower, and a surface far faster. The rates aren't checked against measurements, and an error of 10 kJ/mol changes one 8-fold at 300 °C. The methods share their entropies, whose error can be tenfold too, and isn't in the spread.", "200 °C": {"log10_of_the_rate_per_s": {"ωB97M-V": -11.5, "PBE0-D3(BJ)": -11.1, "r²SCAN-D4": -11.9, "ωB97M(2)": -11.8}, "spread_across_methods_in_powers_of_ten": 0.8, "in_ωB97M-V": {"set_by": "the saddle", "ΔH_kJ_per_mol": 131, "log10_of_the_prefactor_of_exp(−ΔH/RT)_per_s": 3.0}}, "300 °C": {"log10_of_the_rate_per_s": {"ωB97M-V": -8.9, "PBE0-D3(BJ)": -8.6, "r²SCAN-D4": -9.3, "ωB97M(2)": -9.2}, "spread_across_methods_in_powers_of_ten": 0.7, "in_ωB97M-V": {"set_by": "the saddle", "ΔH_kJ_per_mol": 132, "log10_of_the_prefactor_of_exp(−ΔH/RT)_per_s": 3.2}}, "400 °C": {"log10_of_the_rate_per_s": {"ωB97M-V": -7.1, "PBE0-D3(BJ)": -6.8, "r²SCAN-D4": -7.4, "ωB97M(2)": -7.3}, "spread_across_methods_in_powers_of_ten": 0.6, "in_ωB97M-V": {"set_by": "the saddle", "ΔH_kJ_per_mol": 133, "log10_of_the_prefactor_of_exp(−ΔH/RT)_per_s": 3.3}}}, "species": [{"species": "Cr(acac)3", "name": "tris(acetylacetonato)chromium", "formula": "C15H21CrO6", "spin": "quartet", "⟨S²⟩_in_ωB97M-V": 3.766, "spins_tried": ["doublet", "quartet"], "starts_relaxed": {"by the learned potential": 38, "by DFT, until clearly higher": 3}, "in_PBE0-D3(BJ)": {"bonds_to_the_centre": [{"ligand": "acac", "count": 3, "binds": "by 2 of its 2 possible donor atoms", "distances_Å": {"Cr–O": [1.967, 1.967]}, "sum_of_those_bonds'_orders": 0.79, "ligand's_intrinsic_charge_e": -0.5}], "angles_degrees": {"O–Cr–O": [90, 180]}, "centre's_charge_e": {"intrinsic": 1.51, "Bader": 1.96}, "centre's_intrinsic_spin_population": 2.94, "dipole_moment_D": 0.08, "highest_filled_level_eV": -6.2, "orbital_gap_eV": 4.69, "zero_point_energy_kJ_per_mol": 895.6, "entropy_at_298_K_J_per_mol_K": 705, "strongest_harmonic_infrared_bands_[cm⁻¹,km/mol]": [[452, 221], [1449, 498], [1507, 386], [1578, 1137], [1648, 1942]], "atoms_Å": "Cr 0.000 0.000 0.000; C -3.694 -0.974 1.874; C -2.514 -0.144 1.468; O -1.657 -0.741 0.756; C -2.434 1.187 1.883; C -1.385 2.047 1.547; C -1.391 3.454 2.060; O -0.391 1.741 0.828; H -3.342 -1.863 2.400; H -4.211 -1.316 0.976; H -4.390 -0.427 2.507; H -3.231 1.576 2.499; H -0.499 3.612 2.669; H -1.328 4.143 1.215; H -2.277 3.679 2.650; C 1.202 -3.890 -1.240; C 1.074 -2.687 -0.355; O 0.398 -1.735 -0.838; C 1.683 -2.690 0.902; C 1.605 -1.629 1.808; C 2.299 -1.737 3.132; O 0.982 -0.546 1.614; H 0.205 -4.284 -1.445; H 1.816 -4.670 -0.796; H 1.631 -3.586 -2.197; H 2.243 -3.566 1.193; H 2.801 -2.693 3.263; H 3.028 -0.929 3.214; H 1.569 -1.594 3.930; C 3.214 1.749 -2.174; C 1.820 1.284 -1.882; O 1.662 0.730 -0.756; C 0.814 1.485 -2.830; C -0.519 1.109 -2.646; C -1.516 1.368 -3.733; O -0.984 0.548 -1.612; H 3.504 2.487 -1.424; H 3.899 0.905 -2.077; H 3.308 2.185 -3.166; H 1.082 1.964 -3.760; H -2.331 1.974 -3.333; H -1.949 0.417 -4.050; H -1.076 1.870 -4.592"}}, {"species": "NH3", "name": "ammonia", "formula": "H3N", "smiles": "N", "spin": "singlet"}, {"species": "Cr(NH2)(acac)2", "name": "bis(acetylacetonato)(amido)chromium", "formula": "C10H16CrNO4", "spin": "quartet", "⟨S²⟩_in_ωB97M-V": 3.783, "spins_tried": ["doublet", "quartet"], "starts_relaxed": {"by the learned potential": 38, "by DFT, until clearly higher": 3}, "in_PBE0-D3(BJ)": {"bonds_to_the_centre": [{"ligand": "NH2", "count": 1, "distances_Å": {"Cr–N": 1.845}, "bond_order": 0.96, "relaxed_force_constant_N_per_m": 323, "ligand's_intrinsic_charge_e": -0.39}, {"ligand": "acac", "count": 2, "binds": "by 2 of its 2 possible donor atoms", "distances_Å": {"Cr–O": [1.962, 1.966]}, "sum_of_those_bonds'_orders": 0.77, "ligand's_intrinsic_charge_e": -0.52}], "angles_degrees": {"N–Cr–O": [90, 135, 137], "O–Cr–O": [89, 90, 179]}, "centre's_charge_e": {"intrinsic": 1.44, "Bader": 1.84}, "centre's_intrinsic_spin_population": 3.02, "dipole_moment_D": 2.62, "highest_filled_level_eV": -5.89, "orbital_gap_eV": 4.4, "zero_point_energy_kJ_per_mol": 663.4, "entropy_at_298_K_J_per_mol_K": 596, "strongest_harmonic_infrared_bands_[cm⁻¹,km/mol]": [[1448, 384], [1504, 272], [1577, 778], [1645, 812], [1665, 331]], "atoms_Å": "Cr 0.000 0.000 0.000; N 1.436 -1.140 0.210; H 1.472 -1.902 0.872; H 2.298 -1.078 -0.311; C -3.272 0.653 -2.628; C -1.869 0.710 -2.109; O -1.653 0.031 -1.063; C -0.911 1.466 -2.787; C 0.442 1.511 -2.435; C 1.396 2.291 -3.286; O 0.957 0.924 -1.442; H -3.953 1.006 -1.851; H -3.409 1.248 -3.529; H -3.534 -0.386 -2.835; H -1.223 2.006 -3.668; H 0.912 2.744 -4.149; H 1.855 3.072 -2.676; H 2.199 1.632 -3.620; C -1.676 3.362 1.974; C -1.388 1.924 1.671; O -0.516 1.727 0.773; C -2.059 0.921 2.372; C -1.791 -0.444 2.234; C -2.520 -1.428 3.096; O -0.951 -0.945 1.432; H -2.005 3.860 1.060; H -0.753 3.850 2.291; H -2.433 3.482 2.747; H -2.790 1.221 3.108; H -3.084 -2.108 2.453; H -1.795 -2.032 3.644; H -3.198 -0.947 3.797"}}, {"species": "Hacac", "name": "acetylacetone (enol)", "formula": "C5H8O2", "smiles": "CC(=O)/C=C(/C)O", "spin": "singlet"}], "run_times": ["search over shapes, conformers and spins, with the learned potential OrbMol-v2, 4 runs (4 to 43 atoms): 11 to 594 s each on 4 vCPUs (AMD EPYC).", "PBE0-D3(BJ) relaxations and vibrations, in the DFT code (43 atoms): 2,634 s on 32 vCPUs (AMD EPYC).", "single points in four functionals, with PBE0's charges and bond orders, in the DFT code, 5 runs (43 to 47 atoms): 320 to 990 s each on 32 vCPUs (AMD EPYC, Intel Xeon).", "PBE0-D3(BJ) relaxations and vibrations, in the DFT code, 2 runs (4 to 15 atoms): 7 to 47 s each on 4 vCPUs (AMD EPYC).", "single points in four functionals, with PBE0's charges and bond orders, in the DFT code, 4 runs (4 to 15 atoms): 7 to 73 s each on 4 vCPUs (AMD EPYC).", "PBE0-D3(BJ) relaxations and vibrations, in the DFT code (32 atoms): 1,903 s on 16 vCPUs (AMD EPYC).", "single points in four functionals, with PBE0's charges and bond orders, in the DFT code, 2 runs (32 atoms): 362 to 381 s each on 16 vCPUs (AMD EPYC).", "search for the saddle point, with the learned potential OrbMol-v2 (47 atoms): 2,323 s on 4 vCPUs (AMD EPYC).", "PBE0-D3(BJ) saddle search and vibrations, in the DFT code (47 atoms): 2,663 s on 32 vCPUs (AMD EPYC).", "ωB97M-V relaxation and vibrations, in the DFT code, 2 runs (32 to 43 atoms): 2,057 to 2,222 s each on 32 vCPUs (AMD EPYC, Intel Xeon).", "ωB97M-V relaxation and vibrations, in the DFT code (4 atoms): 12 s on 4 vCPUs (AMD EPYC).", "ωB97M-V relaxation and vibrations, in the DFT code (15 atoms): 200 s on 8 vCPUs (Intel Xeon).", "ωB97M-V saddle search, relaxations and vibrations, in the DFT code (47 atoms): 195 s on one H100."]}